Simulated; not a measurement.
{"guest": "O", "face": "hexagonal MoSi₂(10-11)", "about": "O on the face and between the atoms under it. That bears on whether it gathers at the face of a growing film of MoSi2, or is buried in it. The face was cut from the crystal with a = 4.61, c = 6.60 Å, with Si outermost.", "coverage": "7 O atoms in the cell, or 9.8 on each nm². One goes under the face while the others stay on their sites.", "method": "Plane-wave PAW DFT in VASP 6.6.1, with its usual datasets at 450 eV. rev-vdW-DF2 made the structures, from the proposals of the learned potential PET-MAD. RPBE, BEEF-vdW and r²SCAN+rVV10 are single points on those, with all lengths scaled to each one's own lattice. The face is an ideal one, in a small cell with no other defect, and energies are electronic unless they say otherwise. The slab is Mo18Si40, 10.2 Å thick with its lowest 18 atoms held, in a cell of 0.71 nm² by 23.8 Å. Its k-mesh is 3×3 for structures and 4×4 shifted for energies, which are extrapolated from a Gaussian smearing of 0.2 eV, and have a dipole correction. The slab's runs have no spin, and each state was tested for a magnet from one start in rev-vdW-DF2. Against rev-vdW-DF2's, lengths are +0.5% in RPBE, +0.0% in BEEF-vdW, -0.5% in r²SCAN+rVV10. A depth is measured from the surface that a ball of radius 4 Å traces as it rolls over the film's nuclei. An atom is on the face where that is negative, shallow down to 2.15 Å, and deep from there to 4.3 Å.", "search": "PET-MAD relaxed 64 layers on the lone atom's sites, and DFT 3 of them. The layer is the lowest whose atoms all stay apart and on the face. It was then lowered by 1 move of a single atom to a better site on the face. The atom that goes under is PET-MAD's most weakly bound, among those whose removal moves no other by over 0.9 Å, if there are any. PET-MAD relaxed 480 starts of that atom, on the face and under it, and found 123 minima that leave the other atoms on their sites. DFT relaxed the lowest few of each zone. A zone's state is the lowest that ended there. Any structure in which whole planes of the film had slid was set aside, even if lower, since these values are for the unfaulted film. PET-MAD then tried 96 bands between near minima, and 48 pushes of the atom. A top is the highest saddle that DFT converged on the lowest route that was found between two states, and was followed down on both sides. A route may begin at any site on the face whose depth is less than −0.8 Å, since moves along the face are taken to be easier. A lower state or route may exist, and a hop this near the face needn't have the bulk's barrier. Last, as a test, each buried state with a film atom over 0.6 Å off its clean site was shaken at random, by about 0.08 Å an atom, and relaxed again. One such shake can miss an unstable state.", "known_errors": ["Our check against measurements, mostly quoted ones, had only lone atoms in pure metals, with no halogen and only two on a lattice site. It added the interstitials' zero-point energies. For the deepest H's energy against the enthalpy of solution in the bulk, in 14 cases (H), rev-vdW-DF2 was off by a mean 0.11 eV (24% of their mean size), and by 21% in the changes between them, which met our mark. The first figure is 42% in RPBE, 52% in BEEF-vdW and 23% in r²SCAN+rVV10. For the face's state against the deepest, beside the enthalpy of segregation, in 15 cases (C, S, Si and H), rev-vdW-DF2 was off by a mean 0.29 eV (23% of their mean size), and by 56% in the changes between them, which missed our mark. The first figure is 25% in RPBE, 25% in BEEF-vdW and 30% in r²SCAN+rVV10. Those on a lattice site were off by 0.70 eV (50%) and 0.75 eV (79%), against measurements that we had marked beforehand as weak.", "For the barriers against measured ones, most of which are of diffusion in the bulk and were set beside the inner hop's, in 15 cases (C, H, N and O), rev-vdW-DF2 was off by a mean 0.24 eV (18% of their mean size), and by 34% in the changes between them, which missed our mark. The first figure is 17% in RPBE, 19% in BEEF-vdW and 19% in r²SCAN+rVV10.", "In random samples, the differences between a case's states and tops moved by a mean 0.01 eV (1% of their mean size) and at most 0.10 eV, in 174 cases, with two more k-points each way in rev-vdW-DF2. Lone atoms' formation energies then moved by a mean 0.01 eV (1% of their mean size) and at most 0.14 eV, in 171 cases. The Bader charges' grid wasn't tested.", "Our DFT code, a second code with its own datasets, differed on the energies between states and tops by a mean 0.02 eV (1% of their mean size) and at most 0.14 eV, in 122 cases, and in r²SCAN+rVV10 by a mean 0.02 eV (1% of their mean size) and at most 0.15 eV, in 122 cases. It didn't repeat the formation energies.", "On lattice sites, a larger slab moved those differences in rev-vdW-DF2 by a mean 0.11 eV (13% of their mean size) and at most 0.53 eV, in 18 cases, and the formation energies by a mean 0.09 eV (5% of their mean size) and at most 0.59 eV, in 20 cases.", "Between the atoms, a larger slab moved those differences in rev-vdW-DF2 by a mean 0.08 eV (4% of their mean size) and at most 0.37 eV, in 9 cases, and the formation energies by a mean 0.05 eV (4% of their mean size) and at most 0.20 eV, in 9 cases.", "With three times the starts, on the same potential, 1 of 119 states and 1 of 15 tops were new or over 0.05 eV lower."], "states": {"on the face": {"mean_formation_energy_eV": {"from": "H2O less H2, in the gas", "rev-vdW-DF2": -1.34, "RPBE": -0.98, "BEEF-vdW": -1.26, "r²SCAN+rVV10": -1.46, "range": "0.48 eV, 38% of their mean size", "signs": "agree"}, "in_rev-vdW-DF2": {"depth_Å": -1.16, "height_over_the_clean_face's_outermost_atoms_Å": 0.5, "nearest_neighbours_Å": {"Si": [1.66], "Mo": [2.01]}, "nearest_other_guest_Å": 2.74, "bader_charge_e": -1.3, "largest_move_of_a_film_atom_Å": 1.52, "strain_energy_of_the_film_without_its_guests_on_the_structures_mesh_eV": 4.29, "wavenumbers_cm-1": "241 463 623", "it_and_its_neighbours_Å": "O 0.00 0.00 0.50; Si -0.41 -1.58 0.19; Mo -0.19 1.20 -1.10; O 2.46 2.75 1.00; O -2.94 2.70 0.94; O -1.71 -2.03 1.18; O -0.13 2.92 0.68; O 3.74 -1.27 0.96; O 1.55 5.04 1.70"}}, "shallow": {"energy_over_that_on_the_face_eV": {"rev-vdW-DF2": 1.18, "RPBE": 1.12, "BEEF-vdW": 1.04, "r²SCAN+rVV10": 1.04, "range": "0.14 eV, 13% of their mean size", "signs": "agree"}, "in_rev-vdW-DF2": {"depth_Å": 0.58, "height_over_the_clean_face's_outermost_atoms_Å": 0.23, "nearest_neighbours_Å": {"Si": [1.69, 1.71], "Mo": [2.16]}, "nearest_other_guest_Å": 2.32, "bader_charge_e": -1.58, "largest_move_of_a_film_atom_Å": 2.09, "strain_energy_of_the_film_without_its_guests_on_the_structures_mesh_eV": 6.1, "wavenumbers_cm-1": "309 617 787", "it_and_its_neighbours_Å": "O 0.00 0.00 0.23; Si -0.50 -1.16 1.35; Si 0.19 1.21 1.42; Mo -0.12 0.67 -1.83; O 0.72 -2.23 1.53; O 3.29 -1.94 1.00; O 1.78 1.63 1.42; O -1.92 -1.90 0.93; O -0.77 2.47 1.10; O -0.40 0.06 2.51"}}, "deep": {"energy_over_that_on_the_face_eV": {"rev-vdW-DF2": 3.3, "RPBE": 3.57, "BEEF-vdW": 3.62, "r²SCAN+rVV10": 3.68, "range": "0.38 eV, 11% of their mean size", "signs": "agree"}, "in_rev-vdW-DF2": {"depth_Å": 2.49, "height_over_the_clean_face's_outermost_atoms_Å": -2.94, "nearest_neighbours_Å": {"Si": [1.7], "Mo": [2.02, 2.15]}, "nearest_other_guest_Å": 4.14, "bader_charge_e": -1.42, "largest_move_of_a_film_atom_Å": 1.63, "strain_energy_of_the_film_without_its_guests_on_the_structures_mesh_eV": 5.24, "wavenumbers_cm-1": "297 469 679", "it_and_its_neighbours_Å": "O 0.00 0.00 -2.94; Si -1.44 -0.51 -2.20; Mo 1.69 -0.95 -2.40; Mo 0.47 0.02 -5.04; O -1.55 -0.92 1.10; O 1.09 -0.99 0.92; O -0.41 3.28 1.20; O 3.92 -0.84 0.69; O -3.06 3.85 1.09; O -2.48 1.36 1.82"}}}, "doubts": ["Some of these results are doubtful; see the notes after them."], "notes_on_the_results": {"doubts": ["The layer has rebuilt the face, with one of the film's atoms 1.5 Å off its clean site. The film's sites are counted from that form, and other such forms may be lower.", "The shallow state has a whole plane of the film shifted sideways by 0.4 Å, so its energy may depend on the slab's size.", "The shallow state isn't the lowest that was found. A structure with one of the film's atoms moved by over 1.5 Å lies 0.08 eV lower, in rev-vdW-DF2 on the structures' mesh, and such structures weren't sought for themselves."]}, "run_times": ["rev-vdW-DF2 single points on a crystal at several volumes in VASP (9 atoms): 502 s on 16 vCPUs (Intel Xeon).", "RPBE single points on a crystal at several volumes in VASP (9 atoms): 166 s on 16 vCPUs (Intel Xeon).", "BEEF-vdW single points on a crystal at several volumes in VASP (9 atoms): 733 s on 16 vCPUs (AMD EPYC).", "r²SCAN+rVV10 single points on a crystal at several volumes in VASP (9 atoms): 584 s on 16 vCPUs (AMD EPYC).", "a search with the learned potential PET-MAD, 11 runs (58 to 65 atoms): 20 to 9,443 s each on 16 vCPUs (AMD EPYC, Intel Xeon).", "rev-vdW-DF2 relaxation of a slab in VASP, with the learned potential PET-MAD choosing the steps, 26 runs (58 to 65 atoms): 481 to 1,963 s each on 16 vCPUs (AMD EPYC, Intel Xeon).", "rev-vdW-DF2 single point on a slab in VASP, with Bader's charges by critic2, 8 runs (58 to 65 atoms): 386 to 657 s each on 16 vCPUs (AMD EPYC, Intel Xeon).", "RPBE, BEEF-vdW and r²SCAN+rVV10 single points on a slab in VASP, 6 runs (58 to 65 atoms): 1,565 to 3,701 s each on 16 vCPUs (AMD EPYC, Intel Xeon).", "rev-vdW-DF2 test for spin in VASP (58 atoms): 1,044 s on 16 vCPUs (AMD EPYC).", "rev-vdW-DF2 test for spin, force constants of a guest, and single point without it in VASP, 6 runs (65 atoms): 1,619 to 2,719 s each on 16 vCPUs (AMD EPYC, Intel Xeon).", "rev-vdW-DF2 search for a saddle in VASP, with the learned potential PET-MAD choosing the steps, 8 runs (65 atoms): 813 to 1,764 s each on 16 vCPUs (AMD EPYC, Intel Xeon).", "rev-vdW-DF2 relaxations from a saddle's two sides in VASP, with the learned potential PET-MAD choosing the steps, 4 runs (65 atoms): 931 to 2,521 s each on 16 vCPUs (AMD EPYC).", "rev-vdW-DF2 band between two minima in VASP, with the learned potential PET-MAD choosing the steps, 3 runs (65 atoms): 6,444 to 19,028 s each on 32 vCPUs (AMD EPYC, Intel Xeon).", "rev-vdW-DF2 relaxation of a molecule, and its single points in four functionals, in VASP, 2 runs (2 to 3 atoms): 132 to 209 s each on 16 vCPUs (AMD EPYC)."]}